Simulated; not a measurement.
{"formula": "Zr2TiPdN", "space_group": "P4/mmm", "property": "electric field gradients and quadrupole couplings", "method": {"name": "r²SCAN", "program": "dft", "known_error": "In our tests on 74 crystals, none a known magnet or with a U, 83 quadrupole couplings lay typically 10% from the measured ones, but small ones can be far off, and in four salts with nearly degenerate d orbitals Fe's Mössbauer splittings were mostly 1.6 to 3 times too large."}, "notes": ["The gradients are for atoms at rest. Vzz is the tensor's principal value of largest size. A coupling is the size of eQVzz/h, for the isotope's tabulated quadrupole moment Q (Stone, IAEA, INDC(NDS)-0833, 2021).", "The gradients are those of the magnetic state, whose order, uneven filling of the orbitals or slight distortion can give a site a gradient or an asymmetry that the structure's symmetry forbids. Where it makes a site's atoms differ, the largest is given. An NQR line leaves out the hyperfine field of that order, which would split it.", "The remaining notes are on the crystal's structure and ground state.", "r²SCAN can give a metal moments that are too large, or that the real one lacks, and can choose the wrong order."], "caution": "Some of these results are doubtful; see the notes after them.", "structure": {"cell": {"a": 4.471, "c": 4.039}, "sites": [["Zr", "2e", 0, 0.5, 0.5], ["Ti", "1a", 0, 0, 0], ["Pd", "1c", 0.5, 0.5, 0], ["N", "1b", 0, 0, 0.5]], "relaxed_in": "r²SCAN", "starting_structure": "a calculated one from the Alexandria database"}, "values": {"sites": {"Zr": {"Vzz_1e21_V_per_m2": -12.4, "asymmetry": 0.24, "isotope": "91Zr", "quadrupole_coupling_size_MHz": 52.6, "highest_NQR_line_MHz": 15.6}, "Ti": {"Vzz_1e21_V_per_m2": -10.6, "asymmetry": 0.0, "isotope": "49Ti", "quadrupole_coupling_size_MHz": 63.2, "highest_NQR_line_MHz": 13.5}, "Pd": {"Vzz_1e21_V_per_m2": null}, "N": {"Vzz_1e21_V_per_m2": -1.24, "asymmetry": 0.0, "Vzz_axis": "along c (towards a neighbouring Ti)", "isotope": "14N", "quadrupole_coupling_size_MHz": 0.611, "highest_NQR_line_MHz": 0.458}}}, "ground_state": {"method": "r²SCAN", "program": "dft", "energy_above_hull_meV_per_atom": 93, "magnetic_order": "ferromagnetic"}, "notes_on_the_results": {"notes": ["In 10²¹ V/m², Vzz comes out as +3.25 (asymmetry 0.00) at Pd. That isn't given as a value, since it's what is left of large parts that cancel, on which our codes have disagreed.", "By Löwdin's projections, N's p orbital along the axis of Vzz holds 1.44 electrons, and the two across it 1.41 each on average. These counts move charge from anions to cations, so they compare only between sites with like neighbours, and to about 0.03 electron. In our tests an imbalance of under 0.2 electron followed the gradient poorly.", "At Zr and Ti, a coarser mesh of k-points may change the gradient by up to a quarter, or by 0.04 × 10²¹ V/m² where it is small."]}, "run_times": {"this_property": ["r²SCAN single point with electric field gradients (5 atoms, 4,536 k-points, spin-polarised): 38 s on 16 vCPUs (AMD EPYC).", "r²SCAN single point with electric field gradients (5 atoms, 2,156 k-points, spin-polarised): 56 s on 4 vCPUs (AMD EPYC).", "r²SCAN single point (5 atoms, 1,024 k-points, spin-polarised): 36 s on 4 vCPUs (AMD EPYC).", "Together these used 16 vCPU-minutes."]}}